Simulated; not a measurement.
{"formula": "Ag2TcCl4F2", "space_group": "C2/m", "property": "effective masses", "method": {"name": "r²SCAN+rVV10 without spin–orbit coupling or phonons, as the bare bands' conductivity masses, averaged over each edge's carriers at 300 K", "program": "The DFT code and BoltzTraP2 26.3.1"}, "notes": ["A carrier's mass is the harmonic mean over directions.", "The distance to the next band is the least at one k-point, among the states within 0.1 eV of the edge.", "The masses are averaged over magnetic domains.", "The moments are held in their order, which a real crystal may have lost at 300 K. Another order, even of nearly the same energy, can halve or double a heavy mass.", "Values are capped at 50 mₑ. A heavier mass is only rough, and the interpolation's noise can make it far too light.", "The remaining notes are on the crystal's structure and ground state.", "Without a U, the gap in r²SCAN+rVV10 of a compound with moments on an open d shell can be several times too narrow.", "r²SCAN+rVV10 can choose the wrong magnetic order, or give one to a crystal that really has none."], "caution": "Some of these results are doubtful; see the notes after them.", "structure": {"cell": {"a": 10.425, "b": 6.684, "c": 4.746, "beta": 93.81}, "sites": [["Ag", "4i", 0.34, 0, 0.2501], ["Tc", "2a", 0, 0, 0], ["Cl", "8j", 0.1234, 0.2581, 0.2296], ["F", "4i", 0.1248, 0, 0.724]], "relaxed_in": "r²SCAN+rVV10", "starting_structure": "a calculated one from the Alexandria database"}, "values": {"electron_mass_mₑ": 8.3, "electron_masses_by_direction_mₑ": {"at 14° from [101]": 4.1, "along b": 10, "at 28° from [10−1]": "over 50"}, "electron_density_of_states_mass_mₑ": 9.1, "effective_density_of_conduction_states_at_300_K_per_cm3": 6.9e+20, "distance_to_the_next_conduction_band_of_its_spin_eV": 0.61, "hole_mass_mₑ": 4.8, "hole_masses_by_direction_mₑ": {"at 4° from a": 2.6, "along b": 5.5, "at 4° from the normal to the ab plane": 16}, "hole_density_of_states_mass_mₑ": 8.5, "effective_density_of_valence_states_at_300_K_per_cm3": 6.2e+20, "distance_to_the_next_valence_band_of_its_spin_eV": 0.03}, "ground_state": {"method": "r²SCAN+rVV10", "program": "dft", "energy_above_hull_meV_per_atom": 75, "magnetic_order": "antiferromagnetic"}, "notes_on_the_results": {"notes": ["Electrons: 4.08 mₑ at 14° from [101], 10.1 along b and 51 at 28° from [10−1], with a harmonic mean of 8.25. Their density-of-states mass, with all bands and valleys, is 9.12 mₑ. At the edge's own wavevector, the next band of its spin lies 0.75 eV higher. Among the states within 0.1 eV of the edge, that vertical distance falls to about 0.61 eV.", "The gap of these bands, 1.45 eV, is well under HSE06's, 2.71, so their edges may be other states than the real ones, or have other shapes.", "The magnetic cell is twice as large as the crystal's primitive cell. That folds the bands, so the next band can be the same one, brought from another wavevector.", "The remaining notes are on the crystal's structure and ground state.", "The crystal's relaxation moved far from the starting structure.", "The crystal's strongest bonds, judged by their lengths, formed layers before its relaxation, and now form a three-dimensional network."], "on_the_method": {"known_error": "We have no test on magnets or on bands as narrow as its electrons' and holes', whose masses depend strongly on the functional, and whose real carriers often hop as small polarons."}}, "run_times": {"this_property": ["r²SCAN+rVV10 single point with band energies, 6 runs (18 atoms, 126 k-points, spin-polarised): from 28 s (bands at 1 k-point) to 2.3 min (bands at 280 k-points) on 16 vCPUs (Intel Xeon), summing to 7.9 min.", "BoltzTraP2, band interpolation and Boltzmann transport (18 atoms, 8 bands, 433 irreducible k-points): 8 s on 4 vCPUs (AMD EPYC).", "Together these used 2.1 vCPU-hours."]}}